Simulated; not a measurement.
{"formula": "ScIn2NpO8", "space_group": "Cmmm", "property": "refractive index and optical absorption", "method": {"name": "r²SCAN by independent particles, moved to HSE06's gap, without excitons, local fields, phonons or spin–orbit coupling", "program": "dft", "known_error": "In our tests on 54 crystals with direct gaps over 1.2 eV, it missed the refractive index measured below the gap by 3% on average, while Abbe numbers were about a quarter too high, and absorption near the edge was often only half the measured."}, "notes": ["The onsets share the error of HSE06's gap. In our three tests on gaps that end in an empty f level, HSE06 without spin–orbit coupling lay 0 to 1.1 eV above the measured optical gap.", "The remaining notes are on the crystal's structure and ground state.", "Where empty 5f levels set the gap, that in r²SCAN can be far narrower than a hybrid functional's, and we haven't tested it against measurement.", "With spin–orbit coupling a gap in r²SCAN is usually too narrow, so it needn't be nearer the real one than the gap without."], "caution": "Some of these results are doubtful; see the notes after them.", "structure": {"cell": {"a": 6.836, "b": 7.04, "c": 6.559}, "sites": [["Sc", "2a", 0, 0, 0], ["In", "4l", 0, 0.5, 0.2394], ["Np", "2d", 0, 0, 0.5], ["O", "4g", 0.2968, 0, 0], ["O", "4h", 0.3004, 0, 0.5], ["O", "8n", 0, 0.1821, 0.2669]], "relaxed_in": "r²SCAN", "starting_structure": "a calculated one from the Alexandria database"}, "values": {"refractive_index_at_long_wavelengths": 2.19, "electronic_permittivity": 4.78, "refractive_index_at_589_nm": 2.3, "refractive_index_at_589_nm_by_polarisation": {"along a": 2.32, "along b": 2.2, "along c": 2.38}, "birefringence_at_long_wavelengths": 0.173, "birefringence_at_589_nm": 0.184, "abbe_number": null, "onset_of_direct_absorption_at_1_per_μm_eV": 2.52, "onset_above_band_gap_eV": 0.28, "onset_of_direct_absorption_at_10_per_μm_eV": 3.39, "direct_absorption_at_589_nm_per_μm": 0, "efficiency_of_an_ideal_solar_cell_0.5_μm_thick_by_direct_absorption_percent": 10.7}, "ground_state": {"method": "r²SCAN", "program": "dft", "energy_above_hull_meV_per_atom": 70, "magnetic_order": "none"}, "notes_on_the_results": {"notes": ["Every transition is moved up by 1.57 eV, which makes the least direct gap 2.31 eV, as in HSE06. The band gap in HSE06 is 2.24 eV, and without phonons nothing is absorbed between the two.", "The transition across r²SCAN's least direct gap, at Γ, is forbidden or nearly so: its Kane energy 2|p|²/m is under 0.01 eV. No transition at that point up to 3.0 eV higher has a mean Kane energy of 1 eV.", "Some polarisation reaches 1 per μm at 2.51 eV, and each has done so by 2.98 eV. But they don't all reach it at once until 3.22 eV. By axis, it is first reached at 2.97 eV along a, 2.51 eV along b and 2.51 eV along c.", "Up to 9 eV, the mean ε₂, smoothed by 0.1 eV, has peaks of 3.6 at 4.4 eV, 3.6 at 6.1 eV, 4.8 at 6.9 eV and 4.8 at 8.0 eV.", "The mean index rises by 0.1432 from 656 to 486 nm, for an Abbe number of 9.1, which doesn't count, since the crystal absorbs at or near those wavelengths.", "Sunlight (AM1.5G) offers 9.9 mA/cm² above the band gap of 2.24 eV, of which a film 500 nm thick on a mirror, with no reflection at its front, absorbs 6.0 by direct transitions. With only the radiative loss of a perfect absorber with that gap, a film's efficiency would be 10.7%. That is as uncertain as the absorption near the edge.", "The shift exceeds the gap that it corrects, so the strength of the absorption near the edge is uncertain. With an empty 5f shell, the real absorption can begin far under HSE06's gap. UO₃'s begins about 1 eV under it (Wei et al., Chem. Sci. 16, 6744, 2025), and uranyl salts absorb from 2.5 eV (Skrodzki et al., Sci. Rep. 8, 11629, 2018), though our HSE06 gives UO₂F₂ a gap of 5.0 eV. If p, d or f levels of Np form a band edge, spin–orbit coupling mixes them, which can brighten a weak or forbidden transition, though not one that parity forbids, and can shrink the spread between polarisations. r²SCAN misplaces the f levels of Np, so the transitions from or to them are unreliable.", "Spin–orbit coupling, which is left out, narrows the least direct gap by 0.30 eV, and may move the onsets by as much. The absorption at 589 nm could then be much stronger. A solar cell's efficiency could be far from this one."]}, "run_times": {"this_property": ["HSE06 single point with band energies (12 atoms, 108 k-points, bands at 7 k-points): 2.5 min on 16 vCPUs (Intel Xeon).", "r²SCAN single point with independent-particle optics, 2 runs (12 atoms, 200 k-points): 41 s (1 k-point for the optics, 33 empty bands) and 7.6 min (53 empty bands, k·p interpolation between the k-points) on 4 vCPUs (Intel Xeon).", "Together these used 74 vCPU-minutes."]}}